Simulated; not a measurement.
{"formula": "Am2O2(SO4)", "space_group": "C2/c", "property": "Bader charges", "method": {"name": "r²SCAN, with Bader's analysis of the density", "program": "our DFT code", "known_error": "In our tests on over 100 crystals, our DFT code's and VASP's mean charges of an element differed by 0.01 e in the median, and by about 0.3 e at most, in perchlorates, where our DFT code's match a calculation with all the electrons."}, "notes": ["Sites are numbered by element in the order of the structure's list, and are given only where an element's atoms differ by 0.05 e or more.", "A Bader charge is not an oxidation state: in a salt it's usually smaller, and in an alloy it also counts how the atoms share the space.", "Our own script averages the atoms' charges, and gives any maximum of the density on a bond between two like atoms of a non-metal or metalloid to those atoms.", "Electrons between the atoms, as in an electride, count as an atom's unless the density has a maximum there.", "The values leave out spin–orbit coupling.", "The remaining notes are on the crystal's structure and ground state.", "Rough estimates, from structures that learned potentials relaxed, put some other structures of this formula higher, and DFT didn't calculate them.", "Nearly all the compounds of Am from which the hull is built are copies of like elements' compounds, so a missing competing phase is likelier than usual.", "A partly filled 5f shell has several states in r²SCAN, and a calculation can end in one that is up to 0.1 eV per atom above the lowest, with another gap and another ranking of the magnetic orders. In our tests against measurement, r²SCAN bound trivalent americium too weakly, by about 0.8 eV for each Am atom, and tetravalent by 0.4. So it can make americium divalent where it really isn't.", "The ground state's moments on americium are the spins alone, without the orbital moments that spin–orbit coupling brings. In trivalent americium, the usual kind, the orbital moment cancels the spin, so americium may really have no moment.", "r²SCAN can give a metal moments that are too large, or that the real one lacks, and can choose the wrong order."], "caution": "The crystal's structure or ground state is in some doubt; see the notes after the results.", "values": {"mean_charges_e": {"Am": 2.14, "S": 4.08, "O": -1.39}, "charges_of_unlike_sites_e": {"O1": -1.43, "O2": -1.44, "O3": -1.3}, "mean_basin_volumes_Å3": {"Am": 17.6, "S": 3.3, "O": 12.9}}, "structure": {"cell": {"a": 14.134, "b": 4.199, "c": 8.172, "beta": 107.08}, "sites": [["Am", "8f", 0.1678, 0.0082, 0.0838], ["S", "4e", 0, 0.4473, 0.25], ["O", "8f", 0.001, 0.2391, 0.3976], ["O", "8f", 0.0903, 0.3557, 0.7941], ["O", "8f", 0.2467, 0.4845, 0.6234]], "relaxed_in": "r²SCAN", "starting_structure": "a guess, made by putting other elements into another crystal's structure, with its cell estimated from like compounds, by learned potentials and a fit to DFT's volumes"}, "ground_state": {"method": "r²SCAN", "program": "our DFT code", "energy_above_hull_meV_per_atom": 0, "magnetic_order": "ferromagnetic", "kind_of_order_is_decided_in_this_method": false}, "notes_on_the_results": {"notes": ["The remaining notes are on the crystal's structure and ground state.", "The magnetic order is undecided, since the lowest states are too close to rank with confidence.", "r²SCAN puts the filled 5f levels of americium too high and the empty ones too low, which can close a gap, and then makes its magnetic order unreliable. Such salts are usually insulators, so the real crystal may well have a gap.", "Spin–orbit coupling takes the ground state's density of states at the Fermi level from 0.12 to 0.21 per eV per atom."]}, "run_times": {"this_property": ["Our DFT code, r²SCAN single point with Bader charges (18 atoms, 432 k-points, spin-polarised): 4.1 min on 16 vCPUs (Intel Xeon)."]}}